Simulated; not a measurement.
{"formula": "Ca2GaMoO6", "space_group": "P2_1/c", "property": "lattice thermal conductivity", "of": {"temperature_K": 600}, "method": {"name": "the phonons' Boltzmann equation with three-phonon, four-phonon and isotope scattering but none by spins, and wave-like tunnelling between branches, on forces from r²SCAN+U", "program": "The DFT code, phono3py 4.13 and FourPhonon 1.3, with our own scripts for the force constants", "known_error": "Our test against measurement left out runs that failed such a check."}, "notes": ["The crystal is taken as perfectly ordered, and any mixing of its elements on one kind of site, as in a solid solution, would usually lower the conductivity, and greatly if their masses differ widely.", "The forces are those of the ferromagnetic state that was calculated, at 0 K. Heat that the spins carry is left out, and so is their scattering of phonons. That scattering would lower the lattice's part, above all where the spins are disordered. In our test at 300 K, MnF₂, MnO and MnTe, and NiO and Fe₂O₃ with a U, came out at 0.7 to 1.4 times their measured conductivities, but Cr₂O₃ at 3.4 times.", "An element's sites are numbered in the order in which the structure lists them.", "Wavevectors q are in the reciprocal axes of the conventional cell.", "The remaining notes are on the crystal's structure and ground state.", "The gap in r²SCAN+U may be too narrow, but a U on Mo or W can also open a gap in a crystal that is really a metal.", "r²SCAN+U can choose the wrong magnetic order, or give one to a crystal that really has none.", "A U can give moments to a compound with one d electron that really has none, as it does the metal SrVO₃, and VO₂, whose ions really pair."], "caution": "Some of these results are doubtful; see the notes after them.", "structure": {"cell": {"a": 5.38, "b": 5.474, "c": 9.424, "beta": 125.3}, "sites": [["Ca", "4e", 0.2562, 0.0472, 0.7467], ["Ga", "2a", 0, 0, 0], ["Mo", "2d", 0.5, 0, 0.5], ["O", "4e", 0.1617, 0.0236, 0.2466], ["O", "4e", 0.2493, 0.7101, 0.0469], ["O", "4e", 0.3453, 0.2156, 0.0412]], "relaxed_in": "r²SCAN+U (U = 2.7 eV on Mo)", "starting_structure": "a calculated one from the Alexandria database"}, "values": {"conductivity_W_per_m_K": null}, "ground_state": {"method": "r²SCAN+U", "program": "dft", "energy_above_hull_meV_per_atom": 26, "magnetic_order": "ferromagnetic"}, "notes_on_the_results": {"notes": ["Those differ slightly, which adds to the error of any difference between the runs, and can by itself fail a check.", "The conductivity isn't settled, since the fitted force constants miss the cubic forces by 31.1%, where the limit is 25%. That is a failure of the fit, which in a magnet or a metal can come of the electrons changing their state as the atoms move.", "The solution itself came to 3.05 W/(m K), as a mean over directions. That and the figures below may be far off, and count as no values. The force constants were fitted to the forces in 70 randomly displaced supercells, with Born charges found by perturbation theory with PBEsol+U, on the crystal as relaxed in that, with a U of 4.38 eV on Mo.", "By direction, the solution came to 2.83 W/(m K) along a, 2.90 along b and 3.27 along c, and its principal values are 2.83, 2.90 and 3.42. The lowest lies 5° from a.", "The heat capacity is 3.42 MJ/(m³ K). In displacements as large as classical thermal motion's, the cubic forces are 24% of the harmonic ones. The strongest bonds set that figure, which says little of a loosely held atom. Over all the modes, most of which carry little heat, the phonons' widths are on average 5.6% of their frequencies. Four-phonon collisions make 9% of the scattering of those that carry the heat.", "Half of the heat is carried by phonons below 83 cm⁻¹, and nine tenths below 267, in a spectrum that reaches 799. Half is carried by free paths of over 9.3 nm, in modes that hold 0.64% of the heat capacity. Half is carried by phonons that are faster than 3.7 km/s, and half by those that live longer than 2.3 ps. These medians follow whichever modes still carry the heat, so more scattering can raise them.", "By frequency, in steps of 50 cm⁻¹ from zero, the shares of the heat are 21, 40, 15, 8, 5, 3, 1 and 2%, with 5% above 400. By branch, counted from the lowest at each wavevector, the first 6 carry 19, 24, 24, 4, 2 and 1%, and the other 54 together 26%.", "These are the 8 modes with the largest shares of the heat on this mesh of 405 wavevectors, each with its number of equivalent wavevectors, its frequency, speed and lifetime, and their joint share: branch 3 at q = (1/9, 0, −1/45), ×2, 59 cm⁻¹, 7.3 km/s, 8.3 ps, 3.6%; branch 3 at q = (0, 1/9, 1/5), ×4, 87 cm⁻¹, 7.5 km/s, 4.3 ps, 3.4%; branch 3 at q = (1/9, 0, −2/9), ×2, 62 cm⁻¹, 7.2 km/s, 7.1 ps, 3.1%; branch 2 at q = (0, 1/9, 0), ×2, 32 cm⁻¹, 4.7 km/s, 17 ps, 2.6%; branch 3 at q = (0, 0, 1/5), ×2, 68 cm⁻¹, 7.7 km/s, 5.1 ps, 2.6%; branch 3 at q = (1/9, 1/9, −2/9), ×4, 82 cm⁻¹, 7.3 km/s, 3.0 ps, 2.2%; branch 2 at q = (0, 0, 1/5), ×2, 42 cm⁻¹, 4.6 km/s, 11 ps, 2.1%; branch 3 at q = (1/9, 1/9, −1/45), ×4, 77 cm⁻¹, 7.2 km/s, 3.0 ps, 2.1%. The modes nearest Γ also stand for the longer waves that the mesh misses, so their shares, and those of the lowest frequencies, depend on the mesh.", "It would be 7% higher without four-phonon scattering, the same with one isotope of each element, and the same by relaxation times. Tunnelling between modes gives 33% of it, or 1.0 W/(m K), which is left out of the shares of the heat above. Our own correction for the longest sound waves, which phono3py's mesh samples poorly, gives 10% of the conductivity. In grains of 100 nm, whose walls scatter every phonon, it is 2.73 W/(m K), or 90% as much. That includes 1.0 W/(m K) of tunnelling, which was calculated again with the walls' scattering added to the modes' widths. Of the heat in those grains, tunnelling aside, half is carried below 92 cm⁻¹ and nine tenths below 293, and the lowest three branches carry 62%. With tunnelling, the conductivity within such a grain is 2.56 W/(m K) along a, 2.63 along b and 2.89 along c. Tunnelling isn't calculated again for the mean values without four-phonon scattering and with one isotope of each element, but is held at 1.0 W/(m K).", "By the fitted force constants, the lowest optical mode at Γ is 116 cm⁻¹, with 30% of its kinetic energy on Mo, 26% on O (13% on O2 and 11% on O3), 24% on Ga and 20% on Ca; and the lowest mode of the waves that double the cell, at q = (0, 0, 1/2), is 85 cm⁻¹, moving the atoms mostly along a, with 32% of its kinetic energy on Mo, 23% on O, 22% on Ca and 22% on Ga. A mode can be low because its atoms are heavy, so these shares needn't show which atom is held most loosely.", "At 600 K its phonons are strongly damped. Heat then also shifts their frequencies, which is left out, and can change the value by a third or more.", "A separate calculation of its harmonic spectrum, by frozen waves, found no imaginary mode at its own wavevectors."]}, "run_times": {"this_property": ["Drawing of randomly displaced supercells: 2 s on 4 vCPUs (AMD EPYC).", "r²SCAN+U single point, 73 runs (spin-polarised): from 21 s (60 atoms, 12 k-points) to 5.5 min (100 atoms, 9 k-points) on 16 vCPUs, summing to 1.8 h.", "r²SCAN+U single point (100 atoms, 12 k-points, spin-polarised): 11 min on 16 vCPUs (AMD EPYC).", "PBEsol+U single point, 4 runs (20 atoms, spin-polarised): from 7 s (24 k-points, light settings) to 23 s (36 k-points) on 4 vCPUs, summing to 56 s.", "PBEsol+U single point (20 atoms, 200 k-points, spin-polarised): 12 s on 16 vCPUs (AMD EPYC).", "PBEsol+U search for the lowest filling of the orbitals, 2 runs (20 atoms, 12 k-points, spin-polarised, light settings): 6 to 70 s each on 4 vCPUs (AMD EPYC).", "PBEsol+U relaxation (20 atoms, 36 k-points, spin-polarised, 7 steps): 22 s on 16 vCPUs (Intel Xeon).", "PBEsol+U single point with band energies, 3 runs (20 atoms, 200 k-points, spin-polarised): from 12 s (bands at 35 k-points) to 27 s (bands at 97 k-points) on 16 vCPUs, summing to 56 s.", "PBEsol+U DFPT permittivity and Born charges with their ground state (20 atoms, 96 k-points, further k-points of its own for the field's response, spin-polarised): 64 s on 16 vCPUs (AMD EPYC).", "phono3py and FourPhonon, phonon Boltzmann transport with three-phonon scattering and randomly sampled four-phonon processes, after a fit of force constants to given forces (20 atoms, 405 three-phonon q-points): 7.0 min on 16 vCPUs (Intel Xeon).", "Together these used 35 vCPU-hours."]}}